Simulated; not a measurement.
{"material": "amorphous SiO₂/largely crystalline HfO₂ with an oxide layer of 50% Eu and 50% Rb", "family": "dipole layers between amorphous silica and largely crystalline hafnia", "design": {"dopant": "Eu", "codopant": "Rb", "share": 50}, "added_cations_1e14_per_cm2": {"Eu": 3.63, "Rb": 3.63}, "method": "Learned potentials made this structure. NEP89 quenched the two films, and PET-MAD relaxed them, and then, with every mass set to 25 u, melted the middle of the stack at 5000 K, held it at 3200 K for 4.5 ps, cooled it to 1400 K in 9 ps and then to 100 K, and relaxed it. r²SCAN in VASP at 420 eV (PAW, Γ point, dipole correction) then relaxed it for up to 12 steps, towards 0.12 eV/Å. Atoms tagged 0 stayed where the potentials put them, and those tagged 2 moved as one body. A threshold shift is the vacuum step of a blank, which is the same stack with a layer of HfO₂, less this stack's. The learned potential is poor for open 4f shells, so it melted Y in place of Eu, and only the DFT relaxation tells the two apart. There Eu is trivalent, with its 4f electrons held in the core, so their levels are left out of the gap. Our DFT code has no PAW file of Eu, Gd or Yb with 4f in the core, so VASP calculated these cells. The undoped ones are our DFT code's.", "check_against_measurements": "This method missed its check: for six elements, differences between mean shifts were 0.32 V off, where 0.25 was allowed and predicting no change gives 0.44. That supports a large change's direction, and not its size. The other quantities are unchecked. No measured shift was compared for Eu. No measured shift was compared for Rb.", "limits": "There is no silicon channel, gate metal or fixed charge, and the layer was put at the interface by hand. The potentials have no explicit long-range electrostatics. PET-MAD's energies favour large dipoles more than r²SCAN's do, so it probably exaggerates differences between layers. The slab's free faces can set its gap. The melt's height is fixed by an assumed volume for each oxide, which the added thickness mostly repeats.", "note": "This is one small glass. Its step scatters from glass to glass by 0.6 to 1.2 V, depending on the layer, so only the mean of many is a prediction. A state's shares are of its weight inside VASP's PAW spheres, and another division would give other shares.", "zero_of_the_shifts": "The blank only adds HfO₂ to HfO₂, which should shift nothing, yet its vacuum step lies 0.26 ± 0.05 V from that of the stack with no layer, for an unknown cause. So the zero of these shifts is unsure by about that much, and those from the blank were mostly more negative than the measured ones.", "threshold_shift_of_all_cells_V": {"mean": -1.35, "standard_error": 0.097, "cells": 124, "mean_from_the_stack_with_no_layer": -1.085}, "r2SCAN": {"vacuum_step_hafnia_less_silica_eV": 1.016, "slab_gap_eV": 3.019, "highest_filled_state_shares": {"O": 0.93, "Si": 0.0, "Hf": 0.05, "Rb": 0.0, "Eu": 0.02}, "lowest_empty_state_shares": {"O": 0.52, "Si": 0.47, "Hf": 0.0, "Rb": 0.01, "Eu": 0.0}, "threshold_shift_V": -2.634, "largest_force_left_eV_per_angstrom": 0.164, "dopants": {"Eu": {"effective_coordination_number": 5.41, "oxygen_bond_angstrom": 2.301, "share_of_its_oxygens_on_Si": 0.19, "share_of_its_oxygens_on_Hf": 0.75}, "Rb": {"effective_coordination_number": 6.62, "oxygen_bond_angstrom": 2.954, "share_of_its_oxygens_on_Si": 0.57, "share_of_its_oxygens_on_Hf": 0.43}}, "Si_O_Si_bridges": 46, "oxygens_on_one_Si": 5, "O_O_bonds": 0}, "structure_from_the_learned_potentials": {"cell_angstrom": [10.5, 10.5, 29.0], "elements": "O O O O O O Si Si O Si Si O Si Si O O O Si O O O O O Si O Si O O O O O O Si O O Si Si Si O Si O O O O Si O O O Si O O Si Si Si O Si O O O Si O Si O O O Si O O O Si O O O Hf O Hf O O Hf O O O O O Hf Hf O O O O O O Hf O Hf O O O O Hf O O O O O O Hf Hf Hf Hf O O Hf O O O Hf Hf O O O Hf O O O Hf Hf Hf O Hf O O O Hf Hf O O Hf O O O O O Hf O O Rb Rb O Rb Eu O Eu Eu O O O Eu Rb O", "tags": "0100101101011100000011111000011001011101100101010000111000100011111111112112211222121222121121121111222111121211222221222121222221211211121121111111111111111111", "positions_angstrom": [[6.141, 8.973, 7.302], [10.148, 4.594, 11.326], [9.391, 1.949, 9.062], [10.166, 5.298, 6.256], [0.685, 7.679, 9.842], [6.963, 2.756, 8.415], [8.358, 3.206, 9.153], [4.418, 9.554, 12.976], [1.742, 6.793, 5.484], [4.078, 8.565, 10.412], [8.683, 5.002, 6.862], [9.037, 0.514, 11.119], [8.875, 3.854, 11.976], [6.535, 8.321, 14.27], [5.403, 3.307, 6.457], [3.148, 7.397, 7.661], [1.824, 9.548, 7.985], [3.17, 6.574, 6.256], [3.683, 3.306, 8.435], [4.172, 9.455, 9.052], [2.606, 8.769, 11.008], [9.214, 2.487, 12.82], [6.795, 6.124, 10.69], [3.356, 3.592, 10.113], [5.074, 9.229, 11.479], [0.199, 6.823, 6.006], [8.494, 9.266, 6.578], [4.538, 7.1, 5.528], [6.724, 8.22, 5.007], [3.209, 2.406, 11.265], [1.502, 4.241, 13.091], [7.877, 6.436, 6.641], [0.592, 8.653, 8.572], [2.033, 4.481, 10.346], [10.077, 9.801, 9.056], [9.077, 0.42, 9.516], [1.248, 7.947, 11.333], [9.527, 8.573, 13.442], [7.638, 0.006, 8.816], [7.519, 6.508, 12.147], [10.316, 7.725, 14.612], [3.407, 5.007, 6.508], [8.854, 4.558, 8.436], [1.544, 6.492, 11.947], [5.357, 8.448, 5.945], [0.401, 2.484, 16.198], [4.016, 9.436, 6.287], [3.608, 8.348, 13.574], [8.147, 7.855, 5.796], [7.968, 3.675, 6.177], [6.979, 1.038, 6.469], [7.304, 10.127, 7.29], [2.523, 1.65, 12.676], [5.387, 5.756, 9.935], [9.462, 10.346, 13.527], [4.506, 4.257, 7.424], [0.11, 7.644, 7.408], [5.345, 5.358, 8.337], [8.735, 7.566, 12.21], [3.329, 9.028, 7.736], [9.567, 7.525, 5.028], [6.842, 2.643, 6.805], [7.948, 3.386, 10.706], [6.077, 7.764, 15.676], [4.413, 7.014, 10.159], [9.885, 0.977, 12.46], [4.703, 4.42, 10.634], [5.81, 9.73, 13.828], [7.984, 5.002, 12.74], [1.195, 4.939, 11.698], [0.402, 8.788, 12.383], [3.622, 0.446, 12.77], [10.302, 3.484, 23.991], [1.623, 4.309, 15.15], [8.786, 5.269, 18.138], [10.3, 10.175, 22.466], [5.051, 9.056, 22.178], [6.815, 2.387, 19.987], [6.816, 9.078, 18.724], [5.05, 6.334, 21.979], [5.051, 3.805, 22.169], [6.798, 3.485, 23.989], [2.824, 5.868, 15.169], [8.55, 9.06, 22.173], [5.112, 1.34, 19.802], [6.8, 4.923, 22.459], [10.303, 6.291, 23.931], [10.298, 1.041, 23.943], [8.135, 0.018, 18.173], [1.55, 9.055, 22.174], [1.648, 10.279, 15.249], [3.285, 5.121, 20.368], [1.55, 7.582, 23.563], [3.354, 2.384, 20.17], [3.219, 3.79, 18.665], [8.551, 3.81, 22.177], [4.923, 2.662, 18.24], [2.226, 0.336, 17.976], [10.266, 5.115, 20.345], [8.456, 1.204, 19.729], [5.058, 1.084, 21.982], [8.55, 6.337, 21.976], [3.297, 8.731, 23.993], [5.151, 10.357, 18.337], [5.172, 7.83, 18.292], [8.884, 2.672, 18.362], [5.043, 6.507, 19.907], [1.55, 2.336, 23.568], [1.428, 6.383, 19.888], [5.05, 7.584, 23.566], [0.988, 1.243, 12.243], [10.338, 0.37, 20.198], [10.303, 4.921, 22.46], [3.301, 6.288, 23.935], [1.555, 6.332, 21.977], [10.299, 8.732, 23.99], [3.3, 10.169, 22.465], [2.029, 1.406, 16.183], [6.8, 6.291, 23.934], [6.801, 8.733, 23.992], [8.552, 1.09, 21.982], [1.713, 1.139, 19.874], [1.552, 3.803, 22.173], [10.379, 7.608, 19.648], [3.302, 3.482, 23.99], [3.301, 4.921, 22.46], [8.55, 7.587, 23.561], [5.052, 2.337, 23.564], [3.303, 1.04, 23.934], [8.644, 6.557, 19.762], [1.546, 1.083, 21.985], [6.876, 7.699, 20.198], [3.106, 7.636, 19.773], [6.801, 10.175, 22.467], [10.39, 3.949, 17.83], [6.812, 10.378, 20.362], [6.744, 5.21, 20.197], [8.551, 2.337, 23.568], [2.919, 8.151, 16.864], [1.264, 2.778, 18.825], [6.805, 1.042, 23.942], [3.291, 10.317, 20.307], [4.718, 5.255, 18.325], [3.511, 9.149, 18.479], [6.62, 5.118, 16.315], [10.409, 4.997, 15.985], [4.884, 4.546, 13.601], [5.879, 1.259, 10.757], [2.854, 3.4, 16.564], [8.194, 1.249, 15.699], [1.949, 8.137, 14.898], [1.586, 5.247, 18.244], [8.338, 6.389, 16.214], [6.77, 3.963, 18.351], [8.145, 7.717, 17.942], [8.107, 8.563, 14.448], [2.603, 2.304, 14.176], [4.581, 6.476, 16.531], [10.381, 9.229, 17.482], [6.354, 7.084, 13.14]]}, "structure_after_r2SCAN": {"cell_angstrom": [10.5, 10.5, 29.0], "elements": "O O O O O O Si Si O Si Si O Si Si O O O Si O O O O O Si O Si O O O O O O Si O O Si Si Si O Si O O O O Si O O O Si O O Si Si Si O Si O O O Si O Si O O O Si O O O Si O O O Hf O Hf O O Hf O O O O O Hf Hf O O O O O O Hf O Hf O O O O Hf O O O O O O Hf Hf Hf Hf O O Hf O O O Hf Hf O O O Hf O O O Hf Hf Hf O Hf O O O Hf Hf O O Hf O O O O O Hf O O Rb Rb O Rb Eu O Eu Eu O O O Eu Rb O", "tags": "0100101101011100000011111000011001011101100101010000111000100011111111112112211222121222121121121111222111121211222221222121222221211211121121111111111111111111", "positions_angstrom": [[6.141, 8.973, 7.302], [10.107, 4.586, 11.173], [9.391, 1.949, 9.062], [10.166, 5.298, 6.256], [0.649, 7.644, 9.814], [6.963, 2.756, 8.415], [8.352, 3.206, 9.164], [4.315, 9.423, 12.936], [1.742, 6.793, 5.484], [4.086, 8.526, 10.398], [8.683, 5.002, 6.862], [8.973, 0.495, 11.115], [8.881, 3.866, 11.934], [6.533, 8.335, 14.26], [5.403, 3.307, 6.457], [3.148, 7.397, 7.661], [1.824, 9.548, 7.985], [3.17, 6.574, 6.256], [3.683, 3.306, 8.435], [4.172, 9.455, 9.052], [2.582, 8.706, 10.911], [9.243, 2.5, 12.762], [6.782, 6.104, 10.686], [3.361, 3.568, 10.088], [5.099, 9.152, 11.47], [0.199, 6.823, 6.006], [8.494, 9.266, 6.578], [4.538, 7.1, 5.528], [6.724, 8.22, 5.007], [3.233, 2.329, 11.152], [1.368, 4.074, 12.958], [7.877, 6.436, 6.641], [0.592, 8.653, 8.572], [2.023, 4.436, 10.276], [10.077, 9.801, 9.056], [9.073, 0.417, 9.521], [1.25, 7.87, 11.3], [9.48, 8.598, 13.349], [7.638, 0.006, 8.816], [7.505, 6.504, 12.135], [10.08, 7.635, 14.55], [3.407, 5.007, 6.508], [8.854, 4.558, 8.436], [1.524, 6.407, 11.909], [5.357, 8.448, 5.945], [0.458, 2.247, 15.963], [4.016, 9.436, 6.287], [3.529, 8.132, 13.353], [8.147, 7.855, 5.796], [7.968, 3.675, 6.177], [6.979, 1.038, 6.469], [7.304, 10.127, 7.29], [2.496, 1.537, 12.492], [5.379, 5.725, 9.95], [9.672, 10.38, 13.482], [4.506, 4.257, 7.424], [0.11, 7.644, 7.408], [5.345, 5.358, 8.337], [8.716, 7.564, 12.106], [3.329, 9.028, 7.736], [9.567, 7.525, 5.028], [6.842, 2.643, 6.805], [7.901, 3.375, 10.704], [6.314, 7.701, 15.696], [4.402, 6.984, 10.105], [9.914, 1.001, 12.385], [4.693, 4.394, 10.635], [5.574, 9.646, 13.94], [8.025, 5.011, 12.733], [1.156, 4.865, 11.612], [0.418, 8.686, 12.372], [3.553, 0.306, 12.584], [10.377, 3.022, 23.66], [1.704, 3.986, 14.982], [8.819, 4.866, 17.861], [10.375, 9.713, 22.134], [5.126, 8.594, 21.847], [6.882, 1.929, 19.689], [6.874, 8.655, 18.386], [5.125, 5.872, 21.648], [5.126, 3.343, 21.838], [6.874, 3.023, 23.657], [2.922, 5.516, 14.901], [8.625, 8.598, 21.842], [5.181, 0.895, 19.508], [6.875, 4.461, 22.128], [10.378, 5.829, 23.6], [10.373, 0.579, 23.611], [8.174, -0.373, 17.862], [1.625, 8.593, 21.843], [1.82, 10.037, 15.017], [3.372, 4.688, 20.05], [1.625, 7.12, 23.232], [3.436, 1.96, 19.875], [3.334, 3.374, 18.385], [8.626, 3.348, 21.846], [4.989, 2.217, 17.948], [2.269, -0.094, 17.739], [10.379, 4.61, 19.952], [8.524, 0.757, 19.451], [5.133, 0.622, 21.65], [8.626, 5.875, 21.645], [3.372, 8.269, 23.662], [5.2, 9.94, 18.037], [5.206, 7.432, 18.052], [9.026, 2.262, 18.166], [5.124, 6.084, 19.611], [1.626, 1.874, 23.236], [1.534, 5.953, 19.59], [5.125, 7.122, 23.234], [0.974, 1.227, 11.969], [10.415, -0.05, 19.865], [10.378, 4.459, 22.128], [3.376, 5.826, 23.604], [1.63, 5.87, 21.646], [10.374, 8.27, 23.659], [3.375, 9.707, 22.134], [2.051, 1.112, 16.076], [6.875, 5.829, 23.603], [6.876, 8.271, 23.66], [8.627, 0.627, 21.651], [1.793, 0.74, 19.594], [1.627, 3.34, 21.842], [10.468, 7.148, 19.4], [3.377, 3.02, 23.659], [3.376, 4.459, 22.129], [8.625, 7.125, 23.23], [5.127, 1.875, 23.233], [3.378, 0.578, 23.603], [8.706, 6.157, 19.477], [1.622, 0.62, 21.653], [6.937, 7.262, 19.872], [3.167, 7.205, 19.492], [6.876, 9.713, 22.135], [10.467, 3.616, 17.673], [6.881, 9.92, 20.038], [6.817, 4.779, 19.91], [8.626, 1.875, 23.237], [2.941, 7.778, 16.622], [1.399, 2.332, 18.45], [6.88, 0.58, 23.611], [3.357, 9.896, 20.006], [4.822, 4.852, 18.013], [3.569, 8.742, 18.226], [6.678, 4.78, 15.913], [10.504, 4.743, 15.795], [5.156, 3.638, 13.812], [5.855, 1.169, 10.741], [3.014, 2.995, 16.291], [8.274, 1.037, 15.569], [1.875, 7.799, 14.709], [1.719, 4.823, 17.931], [8.502, 6.024, 15.93], [6.86, 3.523, 18.071], [8.281, 7.323, 17.721], [8.006, 8.91, 14.117], [2.576, 2.163, 13.976], [4.721, 6.147, 16.208], [10.45, 8.879, 17.306], [6.374, 7.061, 13.167]]}, "run_times": ["melt and quench of 2 cells with the learned potential PET-MAD, 64 runs (160 atoms): 1,997 to 6,272 s each on 4 vCPUs (AMD EPYC, Intel Xeon).", "r²SCAN relaxation in VASP, 124 runs (160 atoms): 859 to 5,820 s each on 16 vCPUs (AMD EPYC, Intel Xeon).", "HSE06 single point in VASP, 4 runs (160 atoms): 1,174 to 1,704 s each on 16 vCPUs (AMD EPYC).", "r²SCAN relaxation in VASP, with no result as it passed its time limit: 24,004 s on 16 vCPUs (AMD EPYC)."]}